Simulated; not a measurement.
{"formula": "HgCd2SeS2", "space_group": "Cmc2_1", "property": "point defect", "of": {"defect": "F on Se's site"}, "method": {"name": "HSE06 supercell at one k-point, with the atoms held where r²SCAN+rVV10 left them after a search in PBEsol, and corrected for its size", "program": "VASP 6.6.1, with our DFT code for the band gap and the permittivities, and pydefect 0.10.1 for the correction"}, "notes": ["Charges from +1 to −1 were calculated, in a supercell of 48 atoms whose images lie 10.0 Å apart. There, at one mean-value k-point, away from Γ, VASP relaxed twelve defect structures with PBEsol, and then, with r²SCAN+rVV10, the best at each charge that the defect held. A relaxation stops, often at its first step in the second functional, once it is predicted to gain under 4 meV more in the first or 8 meV in the second, and that gain is counted. One that runs out of steps may have up to 50 meV left. The size correction (after Kumagai and Oba) uses a static permittivity of 11.2 to 13.3 by axis.", "Only the nearest neighbours are listed, so longer bonds may be left out.", "A shallow level's depth isn't the hybrid's own, since the model takes its mass and permittivity from the study in r²SCAN.", "The remaining notes are on the crystal's structure and ground state.", "Without spin–orbit coupling, a narrow gap in r²SCAN+rVV10 of a compound of Sb, Te, Hg or Tl can be too wide as well as too narrow."], "values": {"host_band_gap_eV": 1.39, "stable_charges": [1, 0], "transition_levels": [{"charges": "+1/0", "above_valence_band_eV": 1.38, "below_conduction_band_eV": 0.01, "kind": "shallow donor"}]}, "structure": {"cell": {"a": 12.623, "b": 7.278, "c": 6.87}, "sites": [["Hg", "4a", 0, 0.1774, 0], ["Cd", "8b", 0.1722, 0.3383, 0.4831], ["Se", "4a", 0, 0.1718, 0.6115], ["S", "8b", 0.1696, 0.3363, 0.114]], "relaxed_in": "r²SCAN+rVV10", "starting_structure": "a calculated one from the Alexandria database"}, "ground_state": {"method": "r²SCAN+rVV10", "program": "our DFT code", "energy_above_hull_meV_per_atom": 29, "magnetic_order": "none"}, "notes_on_the_results": {"notes": ["VASP then ran HSE06 on three of the defect's structures and on the perfect cell, with the atoms held. Those are the states that were stable in r²SCAN or might become so, and the hybrid hasn't tested any other charge. The valence-band top is the perfect cell's highest level, moved by r²SCAN's step from its k-point to the true top, and the gap of 1.4 eV is HSE06's by our DFT code. These values leave out spin–orbit coupling, which narrows the ground state's gap by 0.03 eV.", "As the Fermi level rises through the gap, the defect's charge goes from +1 to 0. (+1/0) is shallow: no deeper state of its electron was found, and a hydrogen-like model with a calculated band mass of 0.11 free-electron masses binds it by roughly 0.011 eV. No negative state was found to be stable in the gap (though the crossing (+1/−1) lies only 0.15 eV inside the conduction band).", "Counting from the valence-band top, the study from r²SCAN+rVV10's energies, in the same gap, has (+1/−1) at 1.26 eV.", "At a charge of +1, it has 2 Cd at 2.22 Å, where Se had 2 Cd at 2.64 Å and 2 Hg at 2.66 Å (of which 2 Hg are now 3.48 to 3.56 Å away), and lies 0.6 Å off the site."], "on_the_method": {"known_error": "Twenty donors' levels were 0.13 eV from measured ones on average, but the eight deeper than 0.1 eV were 0.3 off and the worst 1.2."}}, "run_times": {"this_property": ["Our DFT code, r²SCAN single point, 2 runs (12 atoms): 14 s (36 k-points) and 27 s (120 k-points) on 4 vCPUs (AMD EPYC).", "Our DFT code, r²SCAN single point with band energies (12 atoms, 72 k-points, bands at 84 k-points): 18 s on 16 vCPUs (AMD EPYC).", "Our DFT code, r²SCAN single point with band energies (12 atoms, 72 k-points, bands at 4 k-points): 24 s on 4 vCPUs (AMD EPYC).", "Our DFT code, HSE06 single point (12 atoms, 60 k-points): 1.8 min on 16 vCPUs (AMD EPYC).", "Our DFT code, r²SCAN single point with band energies (12 atoms, 64 k-points, bands at 4 k-points): 17 s on 4 vCPUs (AMD EPYC).", "Our DFT code, r²SCAN DFPT Γ-point phonons, permittivity and Born charges with their ground state (12 atoms, 72 k-points, further k-points of its own for the field's response): 1.8 min on 16 vCPUs (AMD EPYC).", "pydefect, finite-size charge corrections, 13 runs: 2 to 3 s each on 4 vCPUs, summing to 27 s.", "Its runs, timed or not, include those on the perfect crystal, and the semilocal search for the defect's structures."]}}